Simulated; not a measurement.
{"material": "amorphous Si₀.₉Zn₀.₁O₁.₉ on InGaP₂", "family": "amorphous insulators on silicon, germanium and other cubic channels", "design": {"channel": "InGaP2", "host": "Si", "guest": "Zn", "share": 0.1, "nitrogen": 0}, "what": "one periodic stack of amorphous Si₀.₉Zn₀.₁O₁.₉ and InGaP₂(001), with two interfaces", "formula": "Ga24In24Zn5O109P40Si46", "method": "A stack is periodic, with two abrupt interfaces on InGaP₂(001), and has no native oxide, interlayer, hydrogen or fixed charge. Both of the channel's faces end in Ga and In. The insulator has just enough extra anions to take the electrons of the faces' cut bonds. The channel is an unstrained, ordered cell of eight atoms, and not a random alloy. The insulator was melted and quenched between the faces by the learned potential PET-MAD, with every mass set to 25 u, under restraints that keep the channel whole, its back bonds free of anions, the anions apart and the film unpolarised. Then r²SCAN relaxed it for up to about eight steps at one k-point, with the channel's inner planes held, and lined up the two sides by the potentials at their atoms. The insulator's edges are medians over 6 cells of the glass alone, which PET-MAD quenched and r²SCAN relaxed. They are from PBE0 with 1/ε∞ of exact exchange, in one snapshot of PET-MAD's zero-point and 300 K vibrations. The channel's edges are HSE06's at r²SCAN's lattice, with the valence edge raised as spin–orbit coupling raises r²SCAN's. The code is our DFT code, but for the channel's lattice and spin–orbit shift and the glass's ε∞, which are VASP's.", "check_against_measurements": {"summary": "This method failed its check, against internal photoemission from one group on 12 channels and photoemission from seven groups on silicon. Between channels, a change in the insulator's conduction edge over the channel's valence edge was 0.68 eV off (root mean square), where 0.5 was allowed and predicting no change gives 0.70. A change of insulator was 0.69 eV off for electrons, against 0.64, and 0.87 for holes, against 0.92. Without silica, both were about twice as far off as predicting no change. Against internal photoemission, the conduction edges of insulators other than silica lay 0.5 eV too low on silicon, on average, and 0.5 eV too high on germanium. Barriers for holes were 0.7 eV too high on average, and Al₂O₃'s and HfO₂'s on silicon 0.9 to 2.3 eV too high. Nine of the alloy channels weren't compared, SiGe among them. The channel's gap, which the barrier for electrons subtracts, is unchecked, as are the density, the permittivity and the bonds.", "properties": {}}, "caveats": ["The potential feels no long-range field, and it sets where the ions near the interface end up, and so the interface's dipole. Melting eight pairs again in r²SCAN moved their mean barriers by up to 0.7 eV, and the standard errors leave that out.", "A stack has a gap if r²SCAN gives it over 0.3 eV at its one k-point. The others are averaged in, and the mean is unsound if they are the majority.", "By our own rule, a cell is partly crystallised if its cations' strongest Bragg peak is over half a perfect crystal's. Glassy ones have 0.15 to 0.4 of it, and some lie between.", "The hybrid's gaps of these glasses can miss those of real films by about 2 eV either way. Silica's is 9.9 eV against a measured 8.9 (Afanas'ev and Stesmans, 2000)."], "this_stack": {"electron_barrier_ev": 3.698, "hole_barrier_ev": 3.461, "r2scan_gap_at_one_k_point_ev": 1.402}, "mean_of_all_stacks": {"electron_barrier_ev": 3.067, "hole_barrier_ev": 4.094, "percent_with_a_gap": 100.0}, "partly_crystallised": false, "strongest_bragg_peak_of_the_cations": 0.155, "mean_atom_of_the_channel_faces": {"bonds_to_insulator_anions": 1.938, "bonds_to_insulator_cations": 0.062, "bonds_along_the_face": 0.0, "share_with_under_four_bonds": 0.125}, "largest_force_left_ev_angstrom": 0.034, "quench_ps": 13.8, "structure_from_learned_potential": {"lattice_angstrom": [[11.355, 0.0, 0.0], [0.0, 11.355, 0.0], [0.0, 0.0, 33.751]], "sites_fractional": [["Ga", 0.0056, 0.0025, 0.4098], ["In", 0.2386, 0.2396, 0.4187], ["Ga", 0.9885, 0.5094, 0.4181], ["In", 0.2727, 0.7615, 0.4243], ["Ga", 0.4773, 0.9991, 0.4172], ["In", 0.7748, 0.269, 0.417], ["Ga", 0.5325, 0.5179, 0.4163], ["In", 0.7538, 0.7705, 0.4197], ["P", 0.1121, 0.3804, 0.3808], ["P", 0.385, 0.1347, 0.3749], ["P", 0.1196, 0.8593, 0.3777], ["P", 0.3989, 0.6359, 0.3788], ["P", 0.6178, 0.3704, 0.3772], ["P", 0.8934, 0.1366, 0.3738], ["P", 0.6067, 0.8791, 0.3764], ["P", 0.8862, 0.6423, 0.3776], ["Ga", 0.0063, 0.257, 0.3338], ["In", 0.2502, 0.9984, 0.3364], ["Ga", 0.0024, 0.7506, 0.3341], ["In", 0.2556, 0.5059, 0.3383], ["Ga", 0.5031, 0.2516, 0.3343], ["In", 0.749, 0.0033, 0.3367], ["Ga", 0.5041, 0.7558, 0.3338], ["In", 0.7527, 0.5049, 0.3369], ["P", 0.1144, 0.125, 0.2944], ["P", 0.3856, 0.375, 0.2944], ["P", 0.1144, 0.625, 0.2944], ["P", 0.3856, 0.875, 0.2944], ["P", 0.6144, 0.125, 0.2944], ["P", 0.8856, 0.375, 0.2944], ["P", 0.6144, 0.625, 0.2944], ["P", 0.8856, 0.875, 0.2944], ["Ga", 0.0, 0.0, 0.2523], ["In", 0.25, 0.25, 0.2523], ["Ga", 0.0, 0.5, 0.2523], ["In", 0.25, 0.75, 0.2523], ["Ga", 0.5, 0.0, 0.2523], ["In", 0.75, 0.25, 0.2523], ["Ga", 0.5, 0.5, 0.2523], ["In", 0.75, 0.75, 0.2523], ["P", 0.1144, 0.375, 0.2103], ["P", 0.3856, 0.125, 0.2103], ["P", 0.1144, 0.875, 0.2103], ["P", 0.3856, 0.625, 0.2103], ["P", 0.6144, 0.375, 0.2103], ["P", 0.8856, 0.125, 0.2103], ["P", 0.6144, 0.875, 0.2103], ["P", 0.8856, 0.625, 0.2103], ["Ga", 0.0, 0.25, 0.1682], ["In", 0.25, 0.0, 0.1682], ["Ga", 0.0, 0.75, 0.1682], ["In", 0.25, 0.5, 0.1682], ["Ga", 0.5, 0.25, 0.1682], ["In", 0.75, 0.0, 0.1682], ["Ga", 0.5, 0.75, 0.1682], ["In", 0.75, 0.5, 0.1682], ["P", 0.1144, 0.125, 0.1262], ["P", 0.3856, 0.375, 0.1262], ["P", 0.1144, 0.625, 0.1262], ["P", 0.3856, 0.875, 0.1262], ["P", 0.6144, 0.125, 0.1262], ["P", 0.8856, 0.375, 0.1262], ["P", 0.6144, 0.625, 0.1262], ["P", 0.8856, 0.875, 0.1262], ["Ga", 0.0001, 0.9994, 0.0849], ["In", 0.2464, 0.2536, 0.0845], ["Ga", 0.9912, 0.5056, 0.0825], ["In", 0.2496, 0.7508, 0.0825], ["Ga", 0.5078, 0.9919, 0.0854], ["In", 0.7531, 0.2502, 0.0833], ["Ga", 0.5008, 0.5011, 0.0864], ["In", 0.7579, 0.7389, 0.0818], ["P", 0.1098, 0.38, 0.0424], ["P", 0.4003, 0.1255, 0.0457], ["P", 0.1238, 0.8895, 0.0416], ["P", 0.39, 0.6218, 0.0431], ["P", 0.6245, 0.3911, 0.0446], ["P", 0.8994, 0.1272, 0.0413], ["P", 0.6099, 0.8633, 0.0404], ["P", 0.8983, 0.6313, 0.0372], ["Ga", 0.0222, 0.2461, 0.996], ["In", 0.2412, 0.0449, 0.0048], ["Ga", 0.1116, 0.8228, 0.9755], ["In", 0.2703, 0.4839, 0.0032], ["Ga", 0.4827, 0.2848, 0.014], ["In", 0.7575, 0.9927, 0.0093], ["Ga", 0.5083, 0.7197, 0.9948], ["In", 0.7412, 0.53, 0.9966], ["O", 0.6226, 0.2307, 0.5359], ["Zn", 0.6673, 0.2637, 0.8526], ["O", 0.7243, 0.303, 0.6017], ["O", 0.3516, 0.2563, 0.7234], ["O", 0.1922, 0.9806, 0.5049], ["O", 0.3302, 0.4357, 0.8602], ["O", 0.4574, 0.1256, 0.6652], ["O", 0.2686, 0.5497, 0.6027], ["O", 0.9243, 0.8826, 0.7382], ["O", 0.8554, 0.4377, 0.4411], ["O", 0.1129, 0.138, 0.5581], ["Si", 0.8962, 0.5604, 0.8996], ["Si", 0.3682, 0.3652, 0.7538], ["Si", 0.2126, 0.5828, 0.7658], ["O", 0.5616, 0.0326, 0.4602], ["Si", 0.7607, 0.0869, 0.9135], ["Si", 0.2664, 0.8276, 0.7663], ["Si", 0.3551, 0.2743, 0.601], ["Si", 0.5603, 0.9437, 0.8962], ["Si", 0.461, 0.0681, 0.6206], ["O", 0.9441, 0.516, 0.6995], ["O", 0.9818, 0.9993, 0.8019], ["Si", 0.7934, 0.6294, 0.5482], ["O", 0.1173, 0.1704, 0.8275], ["O", 0.2799, 0.6456, 0.4793], ["O", 0.9459, 0.116, 0.6275], ["O", 0.1659, 0.5875, 0.6697], ["Si", 0.9973, 0.9483, 0.9035], ["O", 0.9072, 0.829, 0.5005], ["Si", 0.1473, 0.5794, 0.931], ["Si", 0.4542, 0.7927, 0.6205], ["O", 0.5897, 0.6634, 0.7929], ["Zn", 0.7046, 0.2974, 0.6871], ["Si", 0.3543, 0.8677, 0.933], ["O", 0.5086, 0.2669, 0.8632], ["O", 0.7711, 0.2273, 0.9021], ["O", 0.8027, 0.353, 0.7329], ["Si", 0.0514, 0.1189, 0.7894], ["O", 0.3074, 0.8408, 0.8879], ["O", 0.9314, 0.6166, 0.8575], ["O", 0.5829, 0.7749, 0.6379], ["O", 0.2649, 0.3397, 0.5714], ["O", 0.1969, 0.5764, 0.813], ["O", 0.7708, 0.589, 0.7473], ["O", 0.3985, 0.6455, 0.8406], ["O", 0.9485, 0.2817, 0.9502], ["O", 0.7563, 0.1424, 0.6788], ["O", 0.3977, 0.5254, 0.6704], ["O", 0.9233, 0.7699, 0.8024], ["O", 0.608, 0.6363, 0.8715], ["O", 0.3806, 0.5082, 0.5348], ["Si", 0.2659, 0.4785, 0.5619], ["O", 0.4368, 0.4887, 0.458], ["O", 0.2057, 0.4585, 0.9465], ["O", 0.1005, 0.724, 0.5174], ["O", 0.7794, 0.5131, 0.5744], ["Si", 0.294, 0.5967, 0.6481], ["O", 0.7628, 0.203, 0.4709], ["O", 0.7753, 0.7886, 0.8602], ["O", 0.0883, 0.9445, 0.6894], ["O", 0.3374, 0.8562, 0.8056], ["O", 0.6201, 0.6362, 0.9723], ["O", 0.1587, 0.5064, 0.5305], ["Si", 0.6065, 0.2414, 0.5839], ["O", 0.976, 0.051, 0.5009], ["O", 0.1265, 0.8378, 0.7743], ["O", 0.4835, 0.4341, 0.7387], ["Si", 0.5166, 0.4982, 0.6971], ["O", 0.4561, 0.7421, 0.5749], ["Si", 0.8737, 0.9618, 0.487], ["Si", 0.2453, 0.0362, 0.4653], ["O", 0.2893, 0.9201, 0.7299], ["Zn", 0.2554, 0.286, 0.9408], ["Si", 0.9904, 0.8732, 0.7802], ["O", 0.2029, 0.6126, 0.8883], ["O", 0.8581, 0.4257, 0.8936], ["O", 0.5471, 0.8946, 0.5259], ["O", 0.9548, 0.3699, 0.5994], ["O", 0.8769, 0.9455, 0.438], ["O", 0.6801, 0.8038, 0.737], ["Si", 0.1899, 0.1211, 0.8667], ["O", 0.8745, 0.0186, 0.898], ["O", 0.3122, 0.2955, 0.6464], ["O", 0.1579, 0.1798, 0.9765], ["O", 0.927, 0.441, 0.7796], ["O", 0.7391, 0.3875, 0.9597], ["Si", 0.4064, 0.5752, 0.4942], ["O", 0.0785, 0.5725, 0.4569], ["O", 0.7661, 0.2737, 0.8096], ["Si", 0.9688, 0.8694, 0.6937], ["O", 0.3776, 0.3413, 0.9799], ["Zn", 0.0254, 0.2239, 0.5936], ["Si", 0.4379, 0.3631, 0.8392], ["Si", 0.0511, 0.6127, 0.6973], ["O", 0.0907, 0.6153, 0.7432], ["O", 0.7922, 0.6424, 0.9188], ["O", 0.8353, 0.3233, 0.5343], ["Si", 0.9895, 0.7902, 0.5374], ["O", 0.3831, 0.313, 0.7973], ["Si", 0.7537, 0.5085, 0.4684], ["Si", 0.909, 0.7548, 0.8492], ["O", 0.36, 0.1334, 0.5939], ["O", 0.0399, 0.9074, 0.5584], ["O", 0.6717, 0.4064, 0.4866], ["O", 0.2589, 0.4572, 0.7493], ["O", 0.4983, 0.9148, 0.8541], ["Si", 0.8557, 0.0718, 0.658], ["O", 0.293, 0.0386, 0.8474], ["O", 0.1374, 0.0733, 0.4331], ["O", 0.2441, 0.9214, 0.9583], ["Si", 0.8613, 0.3102, 0.7789], ["O", 0.9916, 0.7344, 0.6811], ["Si", 0.8294, 0.3793, 0.5796], ["Si", 0.2822, 0.5676, 0.8518], ["Si", 0.1881, 0.0129, 0.7151], ["Si", 0.5338, 0.6047, 0.8324], ["O", 0.6312, 0.8317, 0.9153], ["Si", 0.8317, 0.3329, 0.9299], ["O", 0.1697, 0.678, 0.9648], ["O", 0.3308, 0.9339, 0.4423], ["O", 0.8651, 0.932, 0.6667], ["O", 0.2984, 0.6932, 0.7531], ["O", 0.6063, 0.4183, 0.6728], ["O", 0.2437, 0.2254, 0.8909], ["O", 0.4999, 0.6781, 0.5013], ["Si", 0.6279, 0.9402, 0.4891], ["O", 0.9596, 0.2112, 0.7701], ["O", 0.4082, 0.7566, 0.9549], ["O", 0.5348, 0.4642, 0.8256], ["O", 0.5878, 0.1088, 0.6018], ["Si", 0.5476, 0.7568, 0.539], ["O", 0.1386, 0.0849, 0.7527], ["O", 0.3423, 0.7306, 0.6423], ["O", 0.2365, 0.1032, 0.6822], ["O", 0.6656, 0.821, 0.4669], ["O", 0.1026, 0.0357, 0.8922], ["Zn", 0.6327, 0.8038, 0.6866], ["Si", 0.7239, 0.2834, 0.5075], ["O", 0.749, 0.9992, 0.5055], ["Si", 0.6973, 0.7225, 0.8942], ["O", 0.6495, 0.0496, 0.8859], ["O", 0.674, 0.5845, 0.4364], ["O", 0.0062, 0.5652, 0.929], ["O", 0.4287, 0.9327, 0.6189], ["O", 0.455, 0.9719, 0.9279], ["Si", 0.1456, 0.6063, 0.497], ["Si", 0.8644, 0.4875, 0.7389], ["O", 0.4894, 0.3201, 0.5929], ["O", 0.678, 0.7106, 0.5499], ["O", 0.5701, 0.6242, 0.7127], ["O", 0.91, 0.7006, 0.5628], ["Si", 0.3412, 0.1981, 0.6808], ["O", 0.9967, 0.8949, 0.9478], ["O", 0.7246, 0.0711, 0.9583], ["Si", 0.0819, 0.0257, 0.5338], ["Si", 0.3558, 0.9124, 0.849], ["Si", 0.653, 0.6708, 0.7503], ["O", 0.8146, 0.5913, 0.501], ["O", 0.3117, 0.1612, 0.4673], ["O", 0.001, 0.8382, 0.8723]]}, "structure_after_r2scan": {"lattice_angstrom": [[11.355, 0.0, 0.0], [0.0, 11.355, 0.0], [0.0, 0.0, 33.751]], "sites_fractional": [["Ga", 0.0036, 0.0007, 0.4123], ["In", 0.237, 0.2356, 0.4225], ["Ga", 0.982, 0.504, 0.4187], ["In", 0.2686, 0.7586, 0.4258], ["Ga", 0.4737, 0.9962, 0.4203], ["In", 0.7718, 0.2624, 0.4189], ["Ga", 0.5273, 0.5121, 0.4173], ["In", 0.7448, 0.7607, 0.4213], ["P", 0.1107, 0.3758, 0.3827], ["P", 0.3832, 0.1334, 0.3772], ["P", 0.1167, 0.8576, 0.3791], ["P", 0.3971, 0.6352, 0.38], ["P", 0.6156, 0.3655, 0.3783], ["P", 0.8929, 0.1341, 0.3747], ["P", 0.6031, 0.8771, 0.3781], ["P", 0.8823, 0.6393, 0.3783], ["Ga", 0.0051, 0.2552, 0.3343], ["In", 0.249, 0.9971, 0.3373], ["Ga", 0.0003, 0.7486, 0.3346], ["In", 0.2532, 0.5033, 0.3391], ["Ga", 0.5004, 0.2489, 0.3347], ["In", 0.7473, 0.0006, 0.3374], ["Ga", 0.5026, 0.7544, 0.3342], ["In", 0.7496, 0.5012, 0.3373], ["P", 0.1144, 0.125, 0.2944], ["P", 0.3856, 0.375, 0.2944], ["P", 0.1144, 0.625, 0.2944], ["P", 0.3856, 0.875, 0.2944], ["P", 0.6144, 0.125, 0.2944], ["P", 0.8856, 0.375, 0.2944], ["P", 0.6144, 0.625, 0.2944], ["P", 0.8856, 0.875, 0.2944], ["Ga", 0.0, 0.0, 0.2523], ["In", 0.25, 0.25, 0.2523], ["Ga", 0.0, 0.5, 0.2523], ["In", 0.25, 0.75, 0.2523], ["Ga", 0.5, 0.0, 0.2523], ["In", 0.75, 0.25, 0.2523], ["Ga", 0.5, 0.5, 0.2523], ["In", 0.75, 0.75, 0.2523], ["P", 0.1144, 0.375, 0.2103], ["P", 0.3856, 0.125, 0.2103], ["P", 0.1144, 0.875, 0.2103], ["P", 0.3856, 0.625, 0.2103], ["P", 0.6144, 0.375, 0.2103], ["P", 0.8856, 0.125, 0.2103], ["P", 0.6144, 0.875, 0.2103], ["P", 0.8856, 0.625, 0.2103], ["Ga", 0.0, 0.25, 0.1682], ["In", 0.25, 0.0, 0.1682], ["Ga", 0.0, 0.75, 0.1682], ["In", 0.25, 0.5, 0.1682], ["Ga", 0.5, 0.25, 0.1682], ["In", 0.75, 0.0, 0.1682], ["Ga", 0.5, 0.75, 0.1682], ["In", 0.75, 0.5, 0.1682], ["P", 0.1144, 0.125, 0.1262], ["P", 0.3856, 0.375, 0.1262], ["P", 0.1144, 0.625, 0.1262], ["P", 0.3856, 0.875, 0.1262], ["P", 0.6144, 0.125, 0.1262], ["P", 0.8856, 0.375, 0.1262], ["P", 0.6144, 0.625, 0.1262], ["P", 0.8856, 0.875, 0.1262], ["Ga", 0.9994, 0.9987, 0.0845], ["In", 0.2467, 0.2532, 0.0837], ["Ga", 0.9912, 0.5066, 0.0825], ["In", 0.2486, 0.7508, 0.0824], ["Ga", 0.5068, 0.9939, 0.0853], ["In", 0.7514, 0.2501, 0.0832], ["Ga", 0.4993, 0.5012, 0.0859], ["In", 0.7574, 0.7393, 0.0811], ["P", 0.1069, 0.379, 0.0429], ["P", 0.399, 0.1249, 0.0446], ["P", 0.1196, 0.8854, 0.041], ["P", 0.3858, 0.6196, 0.0429], ["P", 0.6209, 0.389, 0.0443], ["P", 0.8953, 0.1248, 0.0414], ["P", 0.6062, 0.8637, 0.0414], ["P", 0.8995, 0.6317, 0.037], ["Ga", 0.0179, 0.2432, 0.9972], ["In", 0.2383, 0.041, 0.0046], ["Ga", 0.1112, 0.8176, 0.9744], ["In", 0.2636, 0.4833, 0.0021], ["Ga", 0.4782, 0.2853, 0.0118], ["In", 0.7548, 0.9889, 0.0087], ["Ga", 0.5061, 0.7219, 0.9964], ["In", 0.7415, 0.5264, 0.9977], ["O", 0.6178, 0.2171, 0.5368], ["Zn", 0.6508, 0.2404, 0.8502], ["O", 0.7091, 0.2943, 0.6041], ["O", 0.3284, 0.2407, 0.7216], ["O", 0.1897, 0.9728, 0.5086], ["O", 0.3178, 0.4232, 0.8587], ["O", 0.4467, 0.1156, 0.6652], ["O", 0.2547, 0.526, 0.6017], ["O", 0.9134, 0.8739, 0.7348], ["O", 0.8509, 0.4312, 0.4432], ["O", 0.1122, 0.1188, 0.566], ["Si", 0.8879, 0.5557, 0.8985], ["Si", 0.3523, 0.3481, 0.752], ["Si", 0.1979, 0.5685, 0.7648], ["O", 0.5611, 0.0247, 0.4632], ["Si", 0.7543, 0.0813, 0.9128], ["Si", 0.2541, 0.8135, 0.765], ["Si", 0.3431, 0.2526, 0.5985], ["Si", 0.5553, 0.9377, 0.893], ["Si", 0.4548, 0.052, 0.6214], ["O", 0.931, 0.4953, 0.6987], ["O", 0.9704, 0.9837, 0.8003], ["Si", 0.7822, 0.6192, 0.5505], ["O", 0.1101, 0.1536, 0.8236], ["O", 0.2701, 0.6358, 0.4804], ["O", 0.8918, 0.0906, 0.6124], ["O", 0.1515, 0.5704, 0.6685], ["Si", 0.9893, 0.9367, 0.9014], ["O", 0.9102, 0.8229, 0.5014], ["Si", 0.1373, 0.5745, 0.9302], ["Si", 0.4402, 0.7734, 0.6195], ["O", 0.5789, 0.6507, 0.7915], ["Zn", 0.6915, 0.2778, 0.6822], ["Si", 0.3529, 0.8644, 0.9319], ["O", 0.4943, 0.2555, 0.8629], ["O", 0.762, 0.2223, 0.9028], ["O", 0.7851, 0.3326, 0.7313], ["Si", 0.0396, 0.1021, 0.7862], ["O", 0.3053, 0.8336, 0.8873], ["O", 0.9212, 0.6059, 0.8555], ["O", 0.567, 0.7392, 0.6361], ["O", 0.2595, 0.32, 0.5675], ["O", 0.1804, 0.5631, 0.8122], ["O", 0.7554, 0.569, 0.7459], ["O", 0.385, 0.6325, 0.8384], ["O", 0.9397, 0.2719, 0.9518], ["O", 0.7467, 0.123, 0.6777], ["O", 0.3813, 0.5074, 0.6699], ["O", 0.9121, 0.7564, 0.799], ["O", 0.5916, 0.626, 0.8701], ["O", 0.3747, 0.499, 0.535], ["Si", 0.2587, 0.4597, 0.5599], ["O", 0.4294, 0.4792, 0.4585], ["O", 0.1873, 0.4508, 0.947], ["O", 0.0931, 0.7044, 0.5232], ["O", 0.7743, 0.5043, 0.5781], ["Si", 0.2791, 0.5777, 0.6462], ["O", 0.764, 0.1941, 0.473], ["O", 0.7617, 0.7753, 0.8554], ["O", 0.0789, 0.9212, 0.6856], ["O", 0.3216, 0.8465, 0.805], ["O", 0.6245, 0.6421, 0.977], ["O", 0.1523, 0.4863, 0.5283], ["Si", 0.5974, 0.2266, 0.5843], ["O", 0.9726, 0.0449, 0.5074], ["O", 0.1142, 0.8225, 0.7726], ["O", 0.469, 0.4134, 0.7368], ["Si", 0.5014, 0.4802, 0.6956], ["O", 0.4381, 0.7351, 0.573], ["Si", 0.8733, 0.9574, 0.49], ["Si", 0.2416, 0.0305, 0.4689], ["O", 0.278, 0.9037, 0.7283], ["Zn", 0.2419, 0.2833, 0.9388], ["Si", 0.9783, 0.8604, 0.7768], ["O", 0.1962, 0.6024, 0.8877], ["O", 0.8588, 0.4184, 0.895], ["O", 0.5445, 0.8859, 0.528], ["O", 0.9397, 0.3516, 0.6048], ["O", 0.8759, 0.9493, 0.4414], ["O", 0.6696, 0.7846, 0.7338], ["Si", 0.18, 0.1105, 0.8639], ["O", 0.8693, 0.0131, 0.8987], ["O", 0.2948, 0.2763, 0.6434], ["O", 0.1554, 0.1793, 0.9786], ["O", 0.9087, 0.422, 0.7782], ["O", 0.7357, 0.3839, 0.9607], ["Si", 0.3971, 0.5665, 0.494], ["O", 0.0643, 0.5716, 0.4583], ["O", 0.755, 0.2531, 0.8093], ["Si", 0.9556, 0.8526, 0.6903], ["O", 0.3685, 0.3405, 0.9792], ["Zn", 0.0038, 0.2066, 0.5926], ["Si", 0.4249, 0.35, 0.8373], ["Si", 0.0361, 0.5942, 0.6958], ["O", 0.0768, 0.5998, 0.7417], ["O", 0.7788, 0.6346, 0.916], ["O", 0.827, 0.3134, 0.5377], ["Si", 0.9829, 0.779, 0.5398], ["O", 0.3706, 0.2972, 0.7959], ["Si", 0.748, 0.4996, 0.4701], ["Si", 0.8967, 0.7429, 0.8456], ["O", 0.3537, 0.111, 0.5933], ["O", 0.0381, 0.892, 0.5619], ["O", 0.667, 0.3961, 0.4884], ["O", 0.245, 0.4424, 0.7495], ["O", 0.4917, 0.9086, 0.8513], ["Si", 0.8282, 0.0491, 0.6501], ["O", 0.2911, 0.0334, 0.8476], ["O", 0.1333, 0.0695, 0.4375], ["O", 0.2427, 0.9172, 0.9579], ["Si", 0.8453, 0.2903, 0.7767], ["O", 0.9729, 0.7148, 0.6804], ["Si", 0.8179, 0.3684, 0.5828], ["Si", 0.2691, 0.5548, 0.8499], ["Si", 0.1758, 0.9925, 0.7116], ["Si", 0.5205, 0.5919, 0.8303], ["O", 0.6246, 0.8247, 0.912], ["Si", 0.8258, 0.3262, 0.9303], ["O", 0.168, 0.6702, 0.9647], ["O", 0.3277, 0.929, 0.446], ["O", 0.8533, 0.914, 0.6627], ["O", 0.2861, 0.678, 0.7535], ["O", 0.5945, 0.4029, 0.672], ["O", 0.2222, 0.2169, 0.8899], ["O", 0.4888, 0.6718, 0.5006], ["Si", 0.6275, 0.9317, 0.4917], ["O", 0.9463, 0.1944, 0.7684], ["O", 0.4072, 0.7572, 0.9561], ["O", 0.522, 0.4511, 0.8243], ["O", 0.5822, 0.0941, 0.6033], ["Si", 0.5365, 0.747, 0.5388], ["O", 0.1218, 0.0645, 0.7487], ["O", 0.3263, 0.7122, 0.6405], ["O", 0.225, 0.0832, 0.6793], ["O", 0.6667, 0.811, 0.4706], ["O", 0.0966, 0.0192, 0.8886], ["Zn", 0.62, 0.7746, 0.6836], ["Si", 0.7194, 0.2732, 0.509], ["O", 0.7477, 0.9892, 0.5094], ["Si", 0.6854, 0.7131, 0.8901], ["O", 0.6453, 0.0445, 0.8838], ["O", 0.6676, 0.5777, 0.4392], ["O", 0.9954, 0.5734, 0.9288], ["O", 0.4287, 0.9152, 0.6242], ["O", 0.453, 0.9683, 0.9257], ["Si", 0.1364, 0.5949, 0.4978], ["Si", 0.8479, 0.4668, 0.737], ["O", 0.4778, 0.3006, 0.5931], ["O", 0.6619, 0.6932, 0.5524], ["O", 0.5522, 0.6059, 0.7124], ["O", 0.8941, 0.6975, 0.5652], ["Si", 0.3252, 0.1827, 0.6786], ["O", 0.995, 0.886, 0.9464], ["O", 0.7147, 0.062, 0.9574], ["Si", 0.0801, 0.0122, 0.5385], ["Si", 0.3486, 0.9049, 0.8473], ["Si", 0.6399, 0.6532, 0.7484], ["O", 0.8067, 0.5801, 0.504], ["O", 0.3088, 0.155, 0.4715], ["O", 0.9841, 0.8256, 0.871]]}, "definitions": "The barrier for holes is the channel's valence edge less the insulator's, and that for electrons is the insulator's conduction edge less the channel's. By our own rule, the glass's valence edge passes over one filled level for every 20 anions, which in oxides usually puts it 0.2 to 0.7 eV under the highest, and with nitrogen can put it further. Its conduction edge passes over up to as many empty levels that are spread over fewer than ten atoms.", "run_times": ["r²SCAN and HSE06 on the channel's crystal in our DFT code (8 atoms): 85 s on 16 vCPUs (Intel Xeon).", "melt, quench and vibrations of the glass with PET-MAD, 6 runs (116 atoms): 1,247 to 2,965 s each on 4 vCPUs (AMD EPYC, Intel Xeon).", "r²SCAN relaxation of the glass in our DFT code, 6 runs (116 atoms): 167 to 259 s each on 16 vCPUs (AMD EPYC, Intel Xeon).", "levels of the glass in our DFT code, once with HSE06 and twice with dielectric-dependent PBE0, 6 runs (116 atoms): 216 to 389 s each on 16 vCPUs (AMD EPYC, Intel Xeon).", "melt and quench of the insulator on the channel with PET-MAD, 10 runs (248 atoms): 866 to 2,378 s each on 16 vCPUs (AMD EPYC, Intel Xeon).", "r²SCAN relaxation of the stack in our DFT code, 10 runs (248 atoms): 156 to 440 s each on 16 vCPUs (AMD EPYC, Intel Xeon)."]}